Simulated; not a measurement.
{"formula": "MnOSe", "space_group": "Pnma", "property": "electronic permittivity and Born charges", "method": {"name": "HSE06 perturbation theory, with the ions held, on the structure from r²SCAN+rVV10, in its magnetic order and averaged over that order's domains", "program": "dft", "known_error": "In our tests of HSE06 on 15 magnetic insulators, beside four in which it gave no value or didn't finish, the electronic permittivity was typically 6% from the measured one, and no crystal's mean error was much over 10%, except in two compounds of Eu, whose values were 20 and 51% too high, but no tested crystal was made of layers or chains."}, "notes": ["The indices and the reflectance, at normal incidence, hold well below the gap and above the vibrations, and the polarisability is by Clausius and Mossotti's relation. A single permittivity is a mean over directions, and the single index and the reflectance follow from the mean electronic permittivity. The principal indices are listed lowest first, and the birefringence is their spread.", "Tensors have x along a and y in the plane of a and b, and a Born tensor is that of the atom at its site's listed position, with a row for each direction of the field.", "The structure's stability wasn't tested in HSE06.", "The remaining notes are on the crystal's structure and ground state.", "Without a U, the gap in r²SCAN+rVV10 of a compound with moments on an open d shell can be several times too narrow.", "r²SCAN+rVV10 can choose the wrong magnetic order, or give one to a crystal that really has none."], "caution": "Some of these results are doubtful; see the notes after them.", "values": {"electronic_permittivity": 11.4, "refractive_index": 3.37, "principal_refractive_indices": [2.373, 3.454, 4.072], "birefringence": 1.698, "reflectance_below_the_gap": 0.295, "electronic_polarisability_Å3_per_formula_unit": 8.68, "electronic_permittivity_tensor": [[11.9, 0, 0], [0, 16.6, 0], [0, 0, 5.63]], "born_charges_e": [{"site": "Mn", "mean": 3.74, "tensor": [[5.38, 0, 0.37], [0, 5.25, 0], [0.24, 0, 0.6]]}, {"site": "O", "mean": -3.5, "tensor": [[-4.77, 0, -0.02], [0, -4.75, 0], [0.07, 0, -0.97]]}, {"site": "Se", "mean": -0.24, "tensor": [[-0.6, 0, 0.39], [0, -0.49, 0], [0.19, 0, 0.37]]}]}, "structure": {"cell": {"a": 5.494, "b": 3.168, "c": 10.77}, "sites": [["Mn", "4c", 0.2161, 0.25, 0.0003], ["O", "4c", 0.4161, 0.25, 0.5848], ["Se", "4c", 0.0784, 0.25, 0.3641]], "relaxed_in": "r²SCAN+rVV10", "starting_structure": "a calculated one from the Alexandria database"}, "ground_state": {"method": "r²SCAN+rVV10", "program": "dft", "energy_above_hull_meV_per_atom": 141, "magnetic_order": "antiferromagnetic"}, "notes_on_the_results": {"notes": ["Those differ slightly, which adds to the error of any difference between the runs, and can by itself fail a check.", "The field's first k-mesh was too coarse, so HSE06's response is from a finer one.", "Light that passes straight through the layers has indices of 3.454 and 4.072, which differ by 0.618.", "Where the gap without exact exchange is narrow or closed, as it is here, HSE06's electronic permittivity can be far off.", "The remaining notes are on the crystal's structure and ground state.", "In its magnetic order, a distortion strains the crystal by up to 0.3%, which is averaged out in the structure that is given."]}, "run_times": {"this_property": ["HSE06 single point (24 atoms, 24 k-points, spin-polarised): 66 s on 16 vCPUs (Intel Xeon).", "HSE06 DFPT permittivity and Born charges with their ground state (24 atoms, 24 k-points, spin-polarised): 63 min on 32 vCPUs (Intel Xeon).", "PBEsol+U single point, 12 runs (24 atoms, spin-polarised): from 9 s (18 k-points, light settings) to 49 s (32 k-points) on 4 vCPUs (Intel Xeon), summing to 5.0 min.", "PBEsol+U single point (24 atoms, 240 k-points, spin-polarised): 46 s on 16 vCPUs (Intel Xeon).", "PBEsol+U search for the lowest filling of the orbitals, 2 runs (24 atoms, 15 k-points, spin-polarised, light settings): 23 to 76 s each on 4 vCPUs (Intel Xeon).", "PBEsol+U single point with band energies, 3 runs (24 atoms, 240 k-points, spin-polarised): from 33 s (bands at 15 k-points) to 90 s (bands at 178 k-points) on 16 vCPUs (Intel Xeon), summing to 2.7 min.", "HSE06 DFPT permittivity and Born charges with their ground state (24 atoms, 108 k-points, further k-points of its own for the field's response, spin-polarised): 94 min on 32 vCPUs (Intel Xeon).", "Together these used 86 vCPU-hours."]}}